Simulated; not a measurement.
{"material": "amorphous As₃₉Se₄₈Te₁₃", "nominal_atomic_percent": {"As": 39.0, "Se": 48.0, "Te": 13.0}, "how_its_cells_were_made": "A learned potential (a NEP) cooled 6 melts of about 100 atoms (starting temperature 1200 K) at 0.7 K/ps, under 0.3 GPa, and another, PET-MAD, annealed them. VASP, in r²SCAN+rVV10 without spin, then relaxed each glass's atoms and volume at 0 K. The melts were cooled under a load, which was chosen to bring six trial glasses near their measured densities. So fast a quench leaves more disorder than a real glass has, and the composition may really crystallise or unmix.", "cell": "Number 6 of 6. One cell's values scatter about the glass's.", "atoms_in_the_cell": {"As": 40, "Se": 49, "Te": 13}, "structure": {"method": "A learned potential's quench, last relaxed in r²SCAN+rVV10 by our DFT code.", "cubic_cell_side_angstrom": 14.461, "positions_angstrom": {"As": [[12.03, 0.62, 8.07], [13.1, 1.0, 13.81], [13.63, 6.99, 10.1], [0.69, 5.41, 6.01], [13.97, 0.4, 10.65], [11.27, 8.55, 8.17], [2.65, 4.51, 9.12], [3.0, 11.76, 3.53], [14.26, 9.87, 3.75], [8.37, 0.84, 2.63], [13.62, 5.73, 0.99], [10.39, 1.39, 6.35], [13.65, 4.66, 3.26], [6.02, 9.34, 3.73], [10.26, 5.95, 11.15], [8.77, 3.54, 9.17], [3.79, 1.7, 11.45], [11.1, 13.56, 0.94], [3.24, 5.54, 0.35], [6.54, 4.86, 1.71], [6.28, 13.04, 4.46], [1.72, 3.18, 6.24], [3.46, 11.85, 8.34], [7.96, 7.35, 9.45], [6.24, 13.57, 12.11], [1.08, 13.58, 7.58], [7.69, 10.79, 7.29], [2.4, 9.93, 14.26], [1.35, 9.32, 6.77], [6.34, 8.7, 6.89], [1.61, 0.23, 4.2], [5.32, 3.32, 13.61], [8.77, 14.39, 7.56], [5.35, 3.84, 4.85], [10.37, 6.5, 2.59], [1.41, 11.94, 11.44], [12.54, 2.45, 2.79], [5.63, 8.25, 14.11], [5.17, 11.34, 12.31], [1.08, 5.52, 12.18]], "Se": [[1.34, 0.94, 9.15], [4.77, 10.74, 2.14], [13.76, 12.48, 10.29], [10.47, 3.53, 10.88], [0.96, 11.4, 2.25], [10.7, 13.05, 8.25], [9.84, 3.58, 6.98], [13.17, 9.35, 9.37], [0.09, 4.08, 10.64], [12.23, 7.63, 1.51], [1.67, 6.43, 7.98], [6.89, 10.28, 13.64], [2.5, 10.34, 9.92], [5.95, 2.83, 11.35], [8.32, 7.26, 7.03], [7.52, 4.35, 3.84], [14.37, 11.05, 5.88], [10.42, 13.99, 3.18], [2.92, 14.36, 6.2], [3.26, 5.74, 11.05], [11.65, 5.41, 4.34], [12.25, 6.8, 12.14], [3.7, 8.57, 12.7], [0.47, 10.18, 12.79], [9.69, 8.4, 3.92], [4.47, 14.04, 10.53], [9.67, 9.06, 9.95], [5.86, 8.56, 9.29], [11.99, 6.23, 8.51], [8.23, 11.77, 5.16], [5.83, 3.0, 7.09], [7.29, 2.88, 0.39], [8.37, 1.2, 9.58], [4.14, 1.18, 13.78], [1.74, 3.92, 13.91], [3.37, 14.0, 2.68], [12.69, 3.34, 13.38], [1.52, 8.35, 4.54], [4.64, 6.06, 5.54], [0.76, 0.51, 12.74], [13.89, 3.52, 6.81], [7.18, 0.84, 4.74], [4.19, 4.01, 2.01], [3.5, 12.12, 13.88], [6.03, 12.34, 8.23], [1.78, 2.61, 3.88], [14.17, 1.21, 1.51], [9.06, 13.83, 14.03], [3.61, 10.27, 6.58]], "Te": [[4.79, 7.13, 3.12], [6.59, 6.42, 12.43], [6.89, 13.2, 1.91], [10.84, 10.22, 12.92], [1.37, 7.13, 1.44], [11.37, 10.91, 1.1], [9.12, 6.42, 13.53], [7.85, 12.36, 10.37], [8.16, 9.4, 2.14], [5.23, 5.08, 8.4], [10.94, 3.12, 0.81], [10.37, 12.84, 12.04], [13.5, 14.44, 6.04]]}}, "density": {"method": "The volume that VASP's r²SCAN+rVV10 gave after the learned potential's quench.", "known_error": "It was about 4% under the measured density in 32 chalcogenide glasses and films.", "g_per_cm3": 4.68}, "thermal_conductivity": {"method": "Calculated by the harmonic theory of Allen and Feldman, in r²SCAN+rVV10 without spin, by our plane-wave PAW DFT code. That relaxed the cell's atoms again at its volume, to 0.003 eV/Å, and found its force constants by perturbation theory, at 300 eV and Γ. They were interpolated to 4×4×4 wavevectors, with the long-ranged forces of the Born charges. A mode's diffusivity sums its couplings to the others by the heat flux, and we gave that sum's delta function a Gaussian's standard deviation of 0.35 meV, which is four spacings of the lower half of the modes. The modes have Bose–Einstein statistics, and the structure is frozen at every temperature. Anharmonicity, the long free paths of sound waves, any electrons' heat and a film's interfaces are left out.", "known_error": "It usually reads low, and it failed its check on changes. For about 35 chalcogenide glasses and films at room temperature, it gave a median of about 0.75 of the measured value, and 0.6 to 1.15 for eight in ten. Most bulk selenides read about 0.7, as did Ge₂Sb₂Te₅, the best-measured film, while one laboratory's films and two Te-rich glasses mostly read high. It followed the changes among bulk Ge–Ga–Se glasses, but among like tellurides it did worse than assuming none. Other temperatures are unchecked, and many such glasses soften or crystallise below 600 K.", "at_300_k_w_per_m_k": 0.15, "along_x_y_and_z_at_300_k_w_per_m_k": [0.139, 0.152, 0.158], "by_temperature_w_per_m_k": {"100 K": 0.136, "150 K": 0.144, "200 K": 0.147, "250 K": 0.149, "300 K": 0.15, "400 K": 0.151, "500 K": 0.151, "600 K": 0.151}}, "dielectric_response": {"method": "Perturbation theory in r²SCAN+rVV10 by our DFT code, on one shifted k-point, with the ions' part from the harmonic modes at Γ. One soft mode can dominate that part in a cell.", "known_error": "These weren't checked against measurements, and defect levels in a quenched cell's gap can inflate them. In 99 chalcogenide cells the electronic constant was a median 6% above that of a method in VASP, and the static one 9%. In this cell, the program warned that the k-points may be too few for this response.", "electronic_dielectric_constant": 10.4, "static_dielectric_constant": 19.1, "mean_born_charges_e": {"As": 1.63, "Se": -1.27, "Te": -0.23}}, "run_times": ["r²SCAN+rVV10 relaxation, perturbation theory with a field and Allen–Feldman sums in our DFT code (102 atoms): 1,366 s on 16 vCPUs (AMD EPYC)."]}